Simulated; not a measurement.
{"formula": "B6As", "space_group": "R-3m", "property": "point defect", "of": {"defect": "Ge on As's site"}, "method": {"name": "r²SCAN supercell at one k-point, searched from several starting structures in PBEsol, corrected for its size, and set against HSE06's band edges", "program": "VASP 6.6.1, with our DFT code for the band edges and the permittivity, and pydefect 0.10.1 for the correction", "known_error": "Twenty-four acceptors' levels were 0.26 eV from measured ones on average, and mostly too deep; formation energies were 0.5 eV off for Schottky and Frenkel pairs, nearly all in halides, and a like calculation of neutral oxygen vacancies was 0.8 eV off."}, "notes": ["Charges from +1 to −1 were calculated, in a supercell of 112 atoms whose images lie 10.6 Å apart. There, at one mean-value k-point, away from Γ, VASP relaxed six defect structures with PBEsol, and then, with r²SCAN, the best at each charge that the defect held. A relaxation stops, often at its first step in the second functional, once it is predicted to gain under 4 meV more in the first or 8 meV in the second, and that gain is counted. One that runs out of steps may have up to 50 meV left. The size correction (after Kumagai and Oba) uses a static permittivity of 7.5 to 8.2 by axis.", "The remaining notes are on the crystal's structure and ground state.", "The gap in r²SCAN is typically 20 to 30% too narrow, by our tests."], "caution": "Some of these results are doubtful; see the notes after them.", "structure": {"cell": {"a": 6.132, "c": 11.896}, "sites": [["B", "18h", 0.1033, 0.8967, 0.3816], ["B", "18h", 0.1503, 0.8497, 0.5279], ["As", "6c", 0, 0, 0.1004]], "relaxed_in": "r²SCAN", "starting_structure": "a calculated one from the Materials Project"}, "values": {"host_band_gap_eV": 3.4, "stable_charges": [0, -1], "further_charges_may_be_stable": true, "transition_levels": [{"charges": "0/-1", "above_valence_band_eV": null, "below_conduction_band_eV": null}], "formation_energy_with_fermi_level_at_valence_band_top_eV": {"+1": 1.35, "0": null, "-1": 1.66}, "formation_energy_with_fermi_level_in_mid_gap_eV": -0.04, "growth_for_these_energies": {"favours_the_defect": "most", "chemical_potentials_from_elements_at_0_K_eV": {"Ge": -0.06, "As": -1.47}, "in_equilibrium_with": ["elemental B", "solid GeB₃ (structure by analogy)"]}, "unpaired_electrons": {"0": 1, "-1": 0}}, "ground_state": {"method": "r²SCAN", "program": "our DFT code", "energy_above_hull_meV_per_atom": 0, "magnetic_order": "none"}, "notes_on_the_results": {"notes": ["Aligned by the mean electrostatic potential, HSE06's valence-band top lies 0.34 eV below r²SCAN's, and its conduction-band bottom 0.18 eV above r²SCAN's, whose gap is 2.88 eV with the supercell's settings. Unless it is said below, a deep level stays put while those edges move, so its depth changes by that edge's shift.", "It isn't clear whether one of its orbitals shifts with a band edge from r²SCAN to HSE06, which leaves its acceptor level (between 0.49 and 0.83 eV above the valence-band top) unsettled.", "At a charge of −1, it has 3 B at 1.99 Å and 1 As at 2.38 Å, where As had 3 B at 2.00 Å and 1 As at 2.39 Å. At a charge of 0, with one unpaired electron and 49% of the atoms' spin on one Ge and two B, it has 3 B at 1.97 to 2.06 Å and 1 As at 2.37 Å, where As had 3 B at 2.00 Å and 1 As at 2.39 Å.", "At a charge of 0 the defect can capture an electron from the conduction-band bottom, which frees 2.57 eV. Its luminescence isn't settled, since its level (0/−1) turns on whether one of its orbitals moves with a band edge, which is in doubt, so these numbers are only for information. The atoms then move, by 0.9 amu^½ Å in mass-weighted distance, and give 0.21 eV to phonons, so the emission peaks at 2.36 eV. By the forces that set off that motion, the phonons' mean energy is 91 meV, and so the Huang–Rhys factor is 2.3. That makes the band 0.33 eV wide at half its height in the cold, and 0.33 eV at 300 K. The two states' parabolas cross 6.7 eV up, which is the classical barrier to capture without light. Any error in HSE06's gap passes into these energies.", "These numbers aren't settled, and are only for information. With the Fermi level at the valence-band top, the formation energy came out at 0.83 eV at a charge of 0. Counted from the valence-band top, the runs put the level (0/−1) at 0.83 eV.", "With the Fermi level less than 1.74 eV below the conduction-band bottom its energy is below zero, so it would form until it had pushed the Fermi level back.", "At a charge of +1, where it isn't stable, the last carriers may be the band's own, which only so small a cell holds near the defect. Only the nearest neighbours are listed, so longer bonds may be left out. HSE06 often makes so wide a gap too narrow, by a few tenths of an eV or, in the widest, by over 2 eV, so levels may lie further from one edge or both than is given, and one just inside the true gap may be missed. The edges' error also passes into the formation energies of charged states, and of those with a shallow or localised carrier."]}, "run_times": {"this_property": ["Our DFT code, r²SCAN single point (14 atoms, 80 k-points): 4 s on 4 vCPUs (AMD EPYC 9R14).", "Our DFT code, HSE06 single point with band energies (14 atoms, 80 k-points, bands at 5 k-points): 41 s on 16 vCPUs (AMD EPYC).", "Our DFT code, r²SCAN single point with band energies (14 atoms, 175 k-points, bands at 4 k-points): 8 s on 4 vCPUs (AMD EPYC).", "Our DFT code, r²SCAN DFPT Γ-point phonons, permittivity and Born charges with their ground state (14 atoms, 5×5×5 k-mesh, further k-points of its own for the field's response): 18 s on 16 vCPUs (AMD EPYC).", "pydefect, finite-size charge corrections, 8 runs: 2 to 3 s each on 4 vCPUs, summing to 18 s.", "Its runs, timed or not, include those on the perfect crystal, and any on an element, but not those behind its hull of competing phases."]}}